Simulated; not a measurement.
{"material": "amorphous Si₆₇Ba₃₃ oxide", "family": "optical oxide films and glasses", "design": {"base": "Si", "second": "Ba", "second_percent": 33, "third": null, "third_percent": 0, "fourth": null, "fourth_percent": 0}, "nominal_atomic_percent": {"Ba": 12.36, "O": 62.55, "Si": 25.09}, "method": "One cell of this glass, which learned potentials quenched from the melt and DFT then relaxed. One cell's values scatter about the glass's. Springs kept the hot anions from pairing. So fast a quench leaves more disorder than a real glass has, and the composition may really crystallise or unmix. VASP then calculated the cells in r²SCAN+rVV10 at one k-point, without spin. A cell counts as relaxed if no force is over 0.15 eV/Å. A learned potential proposes how the ions follow a strain or a field, and directions in which it slides are pinned. That can leave one cell's modulus a fifth too high. The moduli are Voigt's averages, an upper bound. Neighbours are counted within 1.32 times the cation's usual distance to its three nearest anions, and their means are over the cations. The mean bond length averages each kind of bond's median. The formation energy is from the elements' crystals and molecules, whose runs had their own cutoff and k-meshes, with no correction. The electrons' responses are plain r²SCAN's. The spectrum is of independent electrons on a finer mesh, with the empty bands raised by HSE06's shift. Tauc's line is fitted where α is 30,000 to 200,000 per cm, and no gap is given where it ends well below the cells' lowest transitions. The index is at 633 nm, from ε∞ in a finite field, with that spectrum's dispersion.", "check_against_measurements": {"summary": "Against measurements on dense films and bulk glasses of oxides and oxynitrides, this method's mean error, and its root-mean-square error in a change, were: density 1% low and 5% (45 cases); Young's modulus 18% low and 21% (29 cases); index 1% high and 3% (34 cases); dielectric constant κ 3% low and 37% (76 cases); Tauc gap 13% low and 23% (31 cases, and 1 with no value). Over amorphous materials of all sorts, they were 1% high and 2% for 50 bond lengths, and 1% high and 13% for 53 coordination numbers. No formation energy or thermal conductivity was compared.", "properties": {"density": {"bar": "met", "least_change_taken_as_resolved": "12%"}, "Young's modulus": {"bar": "missed, with an error in a change of 21% (23% among films), against a bar of 11% and 64% for predicting no change", "least_change_taken_as_resolved": "26%"}, "refractive index": {"bar": "missed, with an error in a change of 4.1% among films, against a bar of 3.5% and 19% for predicting no change", "least_change_taken_as_resolved": "7%"}, "dielectric constant κ": {"bar": "missed, with an error in a change of 37% (45% among films), against a bar of 15% and 90% for predicting no change", "least_change_taken_as_resolved": "57%"}, "Tauc gap": {"bar": "missed, with an error in a change of 23%, against a bar of 9% and 39% for predicting no change", "least_change_taken_as_resolved": "26%"}, "mean bond length": {"bar": "missed, with an error in a change of 2.7% among films, against a bar of 2% and 22% for predicting no change", "least_change_taken_as_resolved": "4%"}, "mean coordination number": {"bar": "missed, with an error in a change of 13% (15% among films), against a bar of 10% and 69% for predicting no change", "least_change_taken_as_resolved": "17%"}}}, "atoms_in_the_cell": {"Ba": 12, "O": 62, "Si": 25}, "density_g_per_cm3": 3.613, "youngs_modulus_gpa": 51.782, "mean_coordination": 5.081, "mean_bond_length_angstrom": 2.18, "formation_energy_ev_per_atom": -3.12, "static_dielectric_constant": 8.264, "refractive_index": 1.617, "tauc_gap_ev": 6.224, "bulk_modulus_gpa": 44.43, "shear_modulus_gpa": 19.829, "electronic_dielectric_constant": 2.575, "hse06_gap_between_levels_at_gamma_ev": 5.566, "failures": [], "structure_from_the_learned_potential": {"cubic_cell_side_angstrom": 11.56, "positions_angstrom": {"Ba": [[4.417, 3.528, 9.976], [7.872, 1.463, 10.18], [10.644, 11.246, 4.415], [10.85, 0.111, 0.302], [3.467, 0.056, 4.583], [5.49, 7.774, 10.07], [6.456, 5.653, 6.748], [3.077, 11.373, 8.908], [8.703, 9.016, 8.183], [9.54, 3.469, 2.605], [3.027, 7.802, 4.836], [6.588, 9.438, 4.041]], "O": [[1.473, 9.685, 5.898], [6.974, 3.674, 4.717], [9.075, 8.929, 4.133], [0.867, 6.514, 9.729], [3.682, 8.36, 0.522], [6.207, 7.134, 1.669], [11.475, 9.93, 1.997], [1.268, 1.228, 4.336], [3.808, 6.418, 2.418], [11.269, 5.103, 0.145], [9.9, 11.284, 9.484], [2.381, 1.584, 1.962], [4.28, 4.201, 7.33], [7.383, 9.626, 10.207], [4.85, 1.569, 0.925], [11.262, 1.662, 2.294], [10.567, 5.347, 7.052], [1.775, 8.009, 2.313], [0.025, 7.744, 0.383], [4.881, 2.41, 3.463], [9.772, 2.828, 0.111], [2.048, 7.95, 7.848], [7.681, 6.449, 9.008], [3.539, 6.249, 9.42], [0.713, 5.837, 5.001], [8.754, 1.692, 4.579], [3.386, 10.953, 0.828], [5.793, 0.003, 2.971], [2.194, 3.754, 5.628], [6.961, 2.483, 2.277], [6.514, 8.244, 7.1], [1.887, 5.421, 7.54], [10.95, 2.783, 7.628], [2.799, 1.506, 10.863], [8.689, 3.559, 6.536], [8.127, 11.325, 0.602], [11.009, 3.619, 5.175], [4.273, 0.793, 6.803], [0.319, 9.839, 8.371], [8.073, 6.094, 0.061], [1.126, 3.679, 3.227], [8.562, 6.639, 2.634], [4.573, 9.446, 8.488], [11.28, 7.837, 6.635], [10.264, 11.244, 6.875], [0.228, 3.194, 10.017], [0.576, 0.831, 8.698], [5.584, 6.82, 4.332], [6.807, 1.799, 6.572], [5.668, 1.289, 8.933], [4.625, 9.521, 5.78], [2.084, 2.892, 8.143], [9.7, 6.489, 4.953], [9.494, 4.675, 9.824], [6.44, 10.868, 7.198], [4.176, 9.35, 2.884], [5.826, 4.799, 2.611], [2.117, 6.171, 0.455], [5.816, 9.83, 0.713], [8.161, 8.664, 0.983], [10.977, 7.464, 2.937], [6.889, 4.163, 10.157]], "Si": [[7.803, 7.119, 1.269], [4.32, 9.701, 1.344], [7.993, 5.324, 10.108], [3.287, 1.03, 0.722], [2.723, 4.072, 7.14], [9.537, 7.504, 3.663], [5.678, 1.405, 2.322], [1.123, 1.989, 2.953], [0.599, 2.457, 8.64], [0.908, 8.906, 7.153], [10.545, 3.919, 10.811], [10.272, 3.813, 6.629], [2.872, 7.247, 1.393], [5.755, 0.828, 7.387], [2.163, 6.543, 8.703], [5.386, 6.337, 2.84], [0.649, 6.373, 11.319], [5.464, 9.487, 7.157], [0.931, 4.203, 4.743], [11.009, 6.417, 5.918], [10.958, 11.255, 8.287], [0.226, 8.399, 1.89], [7.846, 2.49, 5.575], [7.412, 9.957, 0.207], [6.128, 3.439, 3.363]]}}, "structure_relaxed_by_dft": {"cubic_cell_side_angstrom": 11.538, "positions_angstrom": {"Ba": [[4.407, 3.499, 9.944], [7.839, 1.416, 10.127], [10.619, 11.256, 4.411], [10.824, 0.128, 0.339], [3.393, 11.513, 4.545], [5.481, 7.755, 10.054], [6.478, 5.647, 6.729], [3.059, 11.383, 8.794], [8.729, 8.933, 8.223], [9.512, 3.503, 2.558], [3.043, 7.736, 4.851], [6.567, 9.444, 4.061]], "O": [[1.508, 9.698, 5.891], [6.949, 3.65, 4.717], [9.047, 8.948, 4.121], [0.837, 6.535, 9.717], [3.66, 8.332, 0.52], [6.191, 7.11, 1.631], [11.492, 9.936, 2.053], [1.264, 1.28, 4.341], [3.81, 6.37, 2.401], [11.211, 5.108, 0.151], [9.88, 11.21, 9.504], [2.349, 1.583, 1.935], [4.293, 4.21, 7.311], [7.354, 9.657, 10.168], [4.811, 1.578, 0.895], [11.218, 1.695, 2.308], [10.561, 5.369, 7.05], [1.775, 7.972, 2.342], [0.019, 7.76, 0.404], [4.846, 2.411, 3.445], [9.781, 2.787, 0.077], [2.045, 7.906, 7.805], [7.642, 6.411, 9.026], [3.521, 6.233, 9.423], [0.711, 5.862, 4.982], [8.768, 1.713, 4.564], [3.371, 10.916, 0.869], [5.71, 11.521, 2.928], [2.222, 3.799, 5.588], [6.937, 2.451, 2.273], [6.512, 8.218, 7.126], [1.859, 5.364, 7.572], [10.944, 2.794, 7.612], [2.753, 1.455, 10.81], [8.685, 3.585, 6.52], [8.109, 11.305, 0.633], [11.002, 3.641, 5.161], [4.286, 0.817, 6.7], [0.355, 9.827, 8.367], [8.092, 6.025, 0.088], [1.138, 3.712, 3.194], [8.528, 6.641, 2.645], [4.566, 9.446, 8.496], [11.258, 7.863, 6.605], [10.245, 11.213, 6.884], [0.282, 3.245, 9.981], [0.548, 0.837, 8.717], [5.589, 6.813, 4.318], [6.851, 1.793, 6.591], [5.61, 1.277, 8.895], [4.611, 9.471, 5.79], [2.109, 2.834, 8.083], [9.655, 6.503, 4.964], [9.479, 4.64, 9.779], [6.431, 10.848, 7.165], [4.184, 9.265, 2.886], [5.853, 4.79, 2.605], [2.084, 6.149, 0.47], [5.801, 9.793, 0.7], [8.152, 8.629, 0.935], [10.945, 7.457, 2.949], [6.889, 4.094, 10.174]], "Si": [[7.792, 7.091, 1.256], [4.315, 9.661, 1.351], [7.979, 5.272, 10.108], [3.253, 1.01, 0.703], [2.734, 4.055, 7.116], [9.502, 7.512, 3.667], [5.629, 1.4, 2.3], [1.116, 2.022, 2.944], [0.617, 2.458, 8.62], [0.924, 8.903, 7.133], [10.54, 3.908, 10.773], [10.271, 3.834, 6.618], [2.86, 7.217, 1.401], [5.747, 0.83, 7.342], [2.142, 6.521, 8.7], [5.389, 6.323, 2.822], [0.622, 6.378, 11.311], [5.462, 9.462, 7.163], [0.941, 4.228, 4.713], [10.985, 6.435, 5.903], [10.932, 11.221, 8.301], [0.235, 8.396, 1.92], [7.855, 2.498, 5.57], [7.395, 9.944, 0.202], [6.111, 3.422, 3.358]]}}, "run_times": ["melt and quench on the learned potential PET-MAD-S 1.6 (with VASP's single points, to correct its pressure), 5 runs (99 to 101 atoms): 7,138 to 9,799 s each on 4 vCPUs (AMD EPYC).", "r²SCAN+rVV10 relaxation in VASP, 6 runs (99 to 101 atoms): 345 to 860 s each on 16 vCPUs (AMD EPYC, Intel Xeon).", "r²SCAN response to a field in VASP, 4 runs (99 to 101 atoms): 882 to 2,048 s each on 16 vCPUs (AMD EPYC, Intel Xeon).", "r²SCAN+rVV10 force constants in VASP, 4 runs (99 to 101 atoms): 624 to 961 s each on 16 vCPUs (AMD EPYC, Intel Xeon).", "r²SCAN+rVV10 elastic constants in VASP, 6 runs (99 to 101 atoms): 666 to 1,556 s each on 16 vCPUs (AMD EPYC, Intel Xeon).", "HSE06 levels in VASP, 4 runs (99 to 101 atoms): 174 to 267 s each on 16 vCPUs (AMD EPYC, Intel Xeon).", "r²SCAN optical spectrum in VASP, 4 runs (99 to 101 atoms): 443 to 633 s each on 16 vCPUs (AMD EPYC, Intel Xeon).", "melt and quench on the learned potential PET-MAD-S 1.6 (101 atoms): 3,402 s on 4 vCPUs (Intel Xeon)."]}